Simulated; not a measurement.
{"formula": "BaCaMgAs2", "space_group": "Cmc2_1", "property": "spin–orbit splittings at the band edges", "method": {"name": "r²SCAN with spin–orbit coupling", "program": "dft", "known_error": "In our tests on 11 semiconductors with no atom heavier than tellurium, r²SCAN's split-off energies were typically 5% under the measured ones (in Carrier and Wei, arXiv:cond-mat/0403409), while its gaps are usually too narrow, and its spin splittings have had only one test against measurement (Sakano et al., arXiv:1205.3005)."}, "notes": ["The bands, and so the gap, were made self-consistent with spin–orbit coupling, with no atom moved.", "Coordinates of k are in the reciprocal axes of the conventional cell."], "caution": "Some of these results are doubtful; see the notes after them.", "values": {"r²SCAN_gap_without_the_coupling_eV": 1.0, "r²SCAN_gap_with_the_coupling_eV": 0.96, "valence_top_at": "near k = (0.03, 0, 0)", "conduction_bottom_at": "zone-boundary point k = (0, 1, 0)", "valence_spin_splitting_meV": 22, "valence_spin_splitting_coefficient_α_eV_Å": 0.31, "conduction_spin_splitting_meV": 0, "conduction_spin_splitting_coefficient_α_eV_Å": "under 0.05"}, "structure": {"cell": {"a": 4.451, "b": 17.702, "c": 7.095}, "sites": [["Ba", "4a", 0, 0.1983, 0], ["Ca", "4a", 0, 0.0257, 0.2939], ["Mg", "4a", 0, 0.4071, 0.127], ["As", "4a", 0, 0.1631, 0.5312], ["As", "4a", 0, 0.4455, 0.5034]], "relaxed_in": "r²SCAN+rVV10", "starting_structure": "a calculated one from the Open Quantum Materials Database"}, "ground_state": {"method": "r²SCAN+rVV10", "program": "dft", "energy_above_hull_meV_per_atom": 0, "magnetic_order": "none"}, "notes_on_the_results": {"notes": ["Without the coupling, the valence edge at Γ has three levels within 364 meV. With it, the second pair of levels there lies 276 meV lower than the first, and the third 490 meV lower. The closest fit to one threefold level has a split-off energy of 260 meV. That doesn't count as a value, since levels so far apart may be unrelated, and fit by chance.", "Without the coupling, the conduction edge isn't a threefold level that lies clear of the other bands, so it gets no split-off energy.", "Spins at the valence edge: the band's two branches lie 22 meV apart. The edge lies 0.039 Å⁻¹ from Γ, where time reversal makes them meet, and 4.4 meV higher than the band there. Near Γ they part by 2αk, with a linear coefficient α of 0.31 eV Å along [1 0 0], 0.13 along [0 1 0], and next to nothing at right angles to both. The spins mix Rashba's pattern with Dresselhaus's. Their component along any one axis makes up at most 86% of their squared length, with each direction of k weighted by its splitting squared. Rashba's pattern makes up 15% of the spins' squared length, with the same weights.", "Spins at the conduction edge: the band's two branches lie within 1 meV of each other. Near the zone-boundary point k = (0, 1, 0) they have no splitting that is linear in k, or one with a coefficient under 0.05 eV Å. The fit gives about 0.018, which is too small to be resolved here.", "The remaining notes are on the crystal's structure and ground state.", "At its size, the gap in r²SCAN+rVV10 is typically 20 to 40% too narrow, by our tests, and can be under half the real one."]}, "run_times": {"this_property": ["r²SCAN single point, 2 runs (10 atoms): 11 s (36 k-points) and 25 s (160 k-points) on 4 vCPUs (AMD EPYC).", "r²SCAN single point with band energies (10 atoms, 120 k-points, bands at 83 k-points): 16 s on 16 vCPUs (AMD EPYC).", "r²SCAN single point with band energies (10 atoms, 120 k-points, bands at 8 k-points): 22 s on 4 vCPUs (AMD EPYC).", "r²SCAN+SOC single point with band energies (10 atoms, 48 k-points, with a search for the band edges over many further k-points): 53 s on 16 vCPUs (AMD EPYC).", "Together these used 22 vCPU-minutes."]}}